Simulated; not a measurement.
{"material": "amorphous SiO₂/largely crystalline HfO₂ with an oxide layer of 75% Ge and 25% Pr", "family": "dipole layers between amorphous silica and largely crystalline hafnia", "design": {"dopant": "Ge", "codopant": "Pr", "share": 25}, "added_cations_1e14_per_cm2": {"Ge": 5.44, "Pr": 1.81}, "method": "Learned potentials made this structure. NEP89 quenched the two films, and PET-MAD relaxed them, and then, with every mass set to 25 u, melted the middle of the stack at 5000 K, held it at 3200 K for 4.5 ps, cooled it to 1400 K in 9 ps and then to 100 K, and relaxed it. r²SCAN in our DFT code at 500 eV (PAW, Γ point, dipole correction) then relaxed it for up to 12 steps, towards 0.12 eV/Å. Atoms tagged 0 stayed where the potentials put them, and those tagged 2 moved as one body. The undoped stacks' and crystalline oxides' values were calculated beforehand in our DFT code, with the same PAW files. A threshold shift is the vacuum step of a blank, which is the same stack with a layer of HfO₂, less this stack's. The learned potential is poor for open 4f shells, so it melted La in place of Pr, and only the DFT relaxation tells the two apart. There Pr is trivalent, with its 4f electrons held in the core, so their levels are left out of the gap.", "check_against_measurements": "This method missed its check: for six elements, differences between mean shifts were 0.32 V off, where 0.25 was allowed and predicting no change gives 0.44. That supports a large change's direction, and not its size. The other quantities are unchecked. No measured shift was compared for Ge. No measured shift was compared for Pr.", "limits": "There is no silicon channel, gate metal or fixed charge, and the layer was put at the interface by hand. The potentials have no explicit long-range electrostatics. PET-MAD's energies favour large dipoles more than r²SCAN's do, so it probably exaggerates differences between layers. The slab's free faces can set its gap. The melt's height is fixed by an assumed volume for each oxide, which the added thickness mostly repeats.", "note": "This is one small glass. Its step scatters from glass to glass by 0.6 to 1.2 V, depending on the layer, so only the mean of many is a prediction. A state's shares are as our DFT code divides it among the atoms, and another division would give other shares.", "caution": "Some of these results are doubtful; see the notes after them.", "zero_of_the_shifts": "The blank only adds HfO₂ to HfO₂, which should shift nothing, yet its vacuum step lies 0.26 ± 0.05 V from that of the stack with no layer, for an unknown cause. So the zero of these shifts is unsure by about that much, and those from the blank were mostly more negative than the measured ones. This layer's mean shift is negative from the blank and positive from the stack with no layer, so the calculation doesn't show which way it moves a threshold.", "threshold_shift_of_all_cells_V": {"mean": -0.194, "standard_error": 0.071, "cells": 126, "mean_from_the_stack_with_no_layer": 0.079}, "r2SCAN": {"vacuum_step_hafnia_less_silica_eV": -1.025, "slab_gap_eV": 3.657, "highest_filled_state_shares": {"Si": 0.0, "O": 0.94, "Hf": 0.06, "Ge": 0.0, "Pr": 0.0}, "lowest_empty_state_shares": {"Si": 0.01, "O": 0.52, "Hf": 0.21, "Ge": 0.23, "Pr": 0.02}, "threshold_shift_V": -0.135, "largest_force_left_eV_per_angstrom": 0.098, "dopants": {"Ge": {"effective_coordination_number": 4.1, "oxygen_bond_angstrom": 1.77, "share_of_its_oxygens_on_Si": 0.43, "share_of_its_oxygens_on_Hf": 0.48}, "Pr": {"effective_coordination_number": 6.32, "oxygen_bond_angstrom": 2.493, "share_of_its_oxygens_on_Si": 0.36, "share_of_its_oxygens_on_Hf": 0.79}}, "Si_O_Si_bridges": 42, "oxygens_on_one_Si": 13, "O_O_bonds": 0}, "structure_from_the_learned_potentials": {"cell_angstrom": [10.5, 10.5, 30.0], "elements": "Si Si O O Si O Si O Si Si O O O O O O Si O O Si O O Si O O O O O Si O O O O Si O O Si Si O O Si O Si Si O O Si Si O O O O O O Si O O O O O O O Si O O Si O Si Si O O Si O O O O O O Hf O Hf O O O Hf O O O O O O O Hf O O Hf O O O Hf O Hf Hf Hf Hf O Hf O Hf Hf O Hf O O O O O Hf O O Hf Hf O O Hf Hf O O O O O O O O O Hf Hf O O O Hf O Hf Hf O O O Ge O O O Ge O O Ge O O O O Pr O Ge Pr Ge O Ge O", "tags": "01010000111000011101111001001111111001100001110001010110001110011110111022211112211121111122122211112122122121122121211221212111121112221121111211111111111111111111111", "positions_angstrom": [[4.026, 0.804, 6.418], [9.671, 0.889, 13.834], [7.85, 9.579, 5.571], [7.472, 4.84, 9.947], [6.425, 9.243, 6.329], [7.815, 1.216, 8.785], [9.622, 6.257, 6.247], [5.628, 2.714, 9.065], [4.752, 7.809, 10.895], [2.277, 0.518, 11.631], [1.353, 4.292, 12.714], [0.784, 2.546, 5.726], [5.471, 4.987, 5.778], [0.204, 5.222, 5.546], [9.85, 6.064, 7.865], [7.985, 7.292, 9.833], [6.931, 2.046, 9.888], [1.452, 6.431, 9.262], [6.724, 6.075, 7.839], [6.879, 6.209, 9.413], [9.043, 4.926, 12.162], [2.797, 2.234, 9.08], [1.266, 2.755, 13.232], [9.876, 7.841, 5.9], [8.093, 5.905, 5.737], [5.612, 9.166, 10.762], [2.8, 4.302, 5.666], [1.184, 4.244, 7.739], [8.76, 4.25, 10.73], [6.278, 1.156, 11.076], [2.126, 6.312, 11.719], [1.61, 0.214, 10.162], [9.595, 9.995, 13.017], [4.039, 3.292, 9.136], [3.718, 4.156, 10.502], [3.598, 0.368, 7.951], [8.024, 10.09, 8.695], [1.981, 7.345, 10.471], [5.93, 6.798, 14.472], [4.524, 2.376, 6.261], [1.084, 0.961, 6.03], [5.212, 10.276, 5.945], [9.383, 9.387, 6.141], [8.236, 8.243, 11.099], [10.273, 2.172, 13.073], [1.523, 10.163, 12.753], [1.238, 4.073, 6.127], [2.177, 0.593, 8.74], [4.113, 4.438, 7.918], [5.546, 10.299, 13.246], [6.049, 7.687, 5.93], [0.975, 2.29, 17.414], [2.629, 0.649, 5.549], [8.307, 9.66, 10.278], [7.245, 7.638, 13.924], [6.734, 9.429, 7.931], [9.28, 9.691, 7.746], [1.032, 0.646, 7.617], [0.062, 0.553, 15.196], [10.178, 4.447, 9.909], [9.575, 7.798, 11.907], [10.432, 10.447, 5.448], [4.257, 4.004, 6.361], [8.204, 1.284, 14.364], [8.165, 2.74, 10.737], [0.363, 8.927, 12.51], [7.159, 7.96, 12.335], [0.467, 5.274, 8.759], [5.365, 10.498, 11.665], [5.53, 6.561, 10.241], [1.084, 8.506, 11.05], [6.55, 6.152, 6.244], [5.567, 9.744, 23.74], [8.032, 8.325, 22.397], [3.017, 9.868, 23.853], [2.994, 8.62, 18.433], [1.676, 3.101, 20.126], [0.401, 1.192, 21.902], [1.371, 5.832, 16.528], [0.04, 9.896, 23.896], [9.868, 1.321, 23.543], [0.245, 5.321, 15.02], [0.359, 8.111, 21.922], [5.751, 8.192, 18.639], [9.635, 4.659, 23.41], [0.63, 7.904, 13.774], [2.847, 0.476, 16.036], [1.57, 6.222, 20.008], [6.289, 4.724, 17.878], [0.092, 5.007, 21.641], [3.128, 6.526, 23.781], [8.056, 4.473, 22.226], [4.81, 1.378, 19.947], [0.632, 2.984, 23.69], [8.501, 6.351, 23.871], [6.788, 9.93, 22.17], [8.464, 4.412, 19.24], [5.622, 0.635, 18.268], [9.97, 7.842, 19.211], [10.153, 6.118, 13.322], [5.596, 1.269, 21.934], [7.779, 8.223, 18.994], [4.271, 8.208, 23.291], [1.961, 2.98, 22.164], [7.842, 0.959, 18.748], [2.784, 8.235, 21.877], [1.673, 9.931, 22.247], [0.61, 10.146, 17.747], [4.323, 1.021, 23.544], [0.975, 1.283, 19.188], [2.904, 5.016, 17.525], [9.694, 8.0, 23.448], [0.441, 6.411, 23.752], [5.559, 7.917, 21.637], [2.862, 4.773, 21.936], [5.969, 1.316, 15.571], [5.849, 1.712, 24.552], [6.388, 4.315, 19.843], [9.554, 1.384, 19.489], [8.719, 2.931, 24.252], [6.997, 6.3, 22.354], [9.902, 5.811, 19.797], [8.107, 0.841, 22.822], [7.43, 9.896, 20.183], [4.391, 4.908, 23.445], [8.276, 4.791, 17.24], [0.988, 7.673, 17.072], [1.351, 9.84, 20.148], [4.423, 6.089, 19.556], [3.548, 2.985, 23.614], [8.241, 9.704, 17.658], [7.852, 6.575, 20.364], [3.115, 1.046, 18.829], [5.62, 6.737, 23.728], [2.801, 1.117, 22.023], [1.755, 6.435, 22.183], [2.917, 4.706, 19.472], [4.549, 9.978, 20.618], [6.08, 4.264, 24.232], [5.59, 4.88, 21.73], [3.946, 10.249, 17.484], [6.764, 2.36, 19.894], [4.296, 8.118, 20.031], [6.909, 2.778, 23.312], [4.448, 3.408, 19.814], [8.139, 2.293, 17.199], [1.782, 2.663, 14.745], [1.063, 8.724, 18.692], [4.974, 9.245, 15.992], [8.599, 6.894, 14.371], [3.328, 6.532, 15.266], [4.274, 6.525, 13.806], [3.825, 0.299, 11.404], [2.208, 2.067, 12.116], [7.442, 2.312, 15.59], [7.585, 4.035, 15.426], [7.932, 6.792, 17.364], [4.127, 4.914, 13.106], [10.363, 5.261, 17.827], [5.099, 6.548, 17.037], [4.315, 7.65, 12.467], [2.887, 4.742, 11.886], [9.682, 8.854, 16.012], [1.432, 1.456, 15.992], [7.364, 9.041, 14.807], [5.971, 10.178, 14.916], [3.398, 7.962, 10.017]]}, "structure_after_r2SCAN": {"cell_angstrom": [10.5, 10.5, 30.0], "elements": "Si Si O O Si O Si O Si Si O O O O O O Si O O Si O O Si O O O O O Si O O O O Si O O Si Si O O Si O Si Si O O Si Si O O O O O O Si O O O O O O O Si O O Si O Si Si O O Si O O O O O O Hf O Hf O O O Hf O O O O O O O Hf O O Hf O O O Hf O Hf Hf Hf Hf O Hf O Hf Hf O Hf O O O O O Hf O O Hf Hf O O Hf Hf O O O O O O O O O Hf Hf O O O Hf O Hf Hf O O O Ge O O O Ge O O Ge O O O O Pr O Ge Pr Ge O Ge O", "tags": "01010000111000011101111001001111111001100001110001010110001110011110111022211112211121111122122211112122122121122121211221212111121112221121111211111111111111111111111", "positions_angstrom": [[4.026, 0.804, 6.418], [9.796, 0.687, 13.688], [7.85, 9.579, 5.571], [7.693, 4.716, 9.731], [6.425, 9.243, 6.329], [7.815, 1.216, 8.785], [9.622, 6.257, 6.247], [5.628, 2.714, 9.065], [4.924, 7.586, 10.883], [2.387, 0.383, 11.61], [1.431, 4.078, 12.624], [0.784, 2.546, 5.726], [5.471, 4.987, 5.778], [0.204, 5.222, 5.546], [9.85, 6.064, 7.865], [8.112, 7.219, 9.762], [6.911, 2.015, 9.886], [1.459, 6.418, 9.246], [6.724, 6.075, 7.839], [7.03, 6.105, 9.384], [9.104, 4.842, 12.113], [2.802, 2.234, 9.07], [1.427, 2.555, 13.188], [9.876, 7.841, 5.9], [8.093, 5.905, 5.737], [5.753, 8.954, 10.69], [2.8, 4.302, 5.666], [1.184, 4.244, 7.739], [8.843, 4.131, 10.698], [6.217, 1.035, 10.969], [2.078, 6.173, 11.728], [1.591, 0.277, 10.175], [9.699, 9.805, 12.857], [4.048, 3.28, 9.111], [3.754, 4.165, 10.457], [3.598, 0.368, 7.951], [8.024, 10.09, 8.695], [2.116, 7.218, 10.458], [6.169, 6.561, 14.364], [4.524, 2.376, 6.261], [1.084, 0.961, 6.03], [5.212, 10.276, 5.945], [9.383, 9.387, 6.141], [8.409, 8.16, 11.022], [10.474, 1.928, 12.915], [1.609, 10.094, 12.764], [1.238, 4.073, 6.127], [2.177, 0.593, 8.74], [4.113, 4.438, 7.918], [5.629, 10.109, 13.119], [6.049, 7.687, 5.93], [1.113, 1.938, 17.366], [2.629, 0.649, 5.549], [8.369, 9.608, 10.249], [7.468, 7.458, 13.845], [6.734, 9.429, 7.931], [9.28, 9.691, 7.746], [1.032, 0.646, 7.617], [0.127, 0.334, 15.091], [10.277, 4.36, 9.91], [9.813, 7.666, 11.705], [10.432, 10.447, 5.448], [4.257, 4.004, 6.361], [8.311, 1.114, 14.099], [8.12, 2.674, 10.807], [0.523, 8.816, 12.423], [7.376, 7.819, 12.269], [0.467, 5.274, 8.759], [5.418, 10.294, 11.548], [5.751, 6.323, 10.351], [1.381, 8.497, 11.019], [6.55, 6.152, 6.244], [5.906, 9.321, 23.547], [8.371, 7.902, 22.204], [3.356, 9.445, 23.66], [3.269, 8.225, 18.264], [1.941, 2.709, 19.96], [0.737, 0.786, 21.689], [1.66, 5.5, 16.359], [0.379, 9.472, 23.703], [10.207, 0.898, 23.35], [0.473, 5.188, 14.853], [0.695, 7.676, 21.737], [6.057, 7.74, 18.459], [9.974, 4.236, 23.217], [0.783, 7.794, 13.684], [2.974, 0.251, 15.831], [1.887, 5.81, 19.819], [6.574, 4.292, 17.696], [0.417, 4.594, 21.452], [3.467, 6.102, 23.588], [8.395, 4.05, 22.033], [5.067, 0.932, 19.762], [0.971, 2.561, 23.497], [8.84, 5.928, 23.678], [7.127, 9.506, 21.977], [8.752, 4.0, 19.053], [5.794, 0.167, 18.064], [10.266, 7.426, 19.051], [10.398, 5.96, 13.147], [5.935, 0.846, 21.741], [8.079, 7.813, 18.804], [4.61, 7.784, 23.098], [2.3, 2.557, 21.971], [8.091, 0.545, 18.519], [3.123, 7.811, 21.684], [2.012, 9.508, 22.054], [0.914, 9.77, 17.587], [4.662, 0.598, 23.351], [1.192, 0.879, 19.108], [3.197, 4.624, 17.335], [10.032, 7.577, 23.255], [0.78, 5.988, 23.559], [5.886, 7.488, 21.437], [3.201, 4.349, 21.744], [6.112, 1.091, 15.426], [6.188, 1.288, 24.359], [6.664, 3.865, 19.644], [9.758, 0.938, 19.353], [9.058, 2.508, 24.059], [7.336, 5.876, 22.161], [10.194, 5.391, 19.631], [8.446, 0.418, 22.629], [7.663, 9.48, 19.979], [4.73, 4.485, 23.252], [8.581, 4.437, 17.071], [1.241, 7.32, 16.902], [1.606, 9.417, 19.984], [4.713, 5.661, 19.359], [3.887, 2.562, 23.422], [8.538, 9.292, 17.492], [8.191, 6.167, 20.19], [3.327, 0.663, 18.7], [5.959, 6.314, 23.535], [3.14, 0.693, 21.83], [2.094, 6.012, 21.99], [3.203, 4.284, 19.277], [4.792, 9.554, 20.488], [6.419, 3.841, 24.039], [5.922, 4.452, 21.537], [4.046, 9.918, 17.267], [7.014, 1.915, 19.663], [4.622, 7.718, 19.839], [7.248, 2.355, 23.119], [4.717, 2.976, 19.646], [8.373, 1.886, 16.977], [1.806, 2.527, 14.745], [1.334, 8.322, 18.524], [5.086, 8.976, 15.772], [8.851, 6.755, 14.255], [3.545, 6.315, 15.237], [4.48, 6.359, 13.777], [3.856, -0.066, 11.245], [2.527, 1.9, 12.196], [7.603, 2.046, 15.411], [7.828, 3.758, 15.268], [8.194, 6.403, 17.198], [4.207, 4.764, 13.07], [10.656, 4.89, 17.651], [5.352, 6.1, 16.946], [4.426, 7.476, 12.442], [2.947, 4.633, 11.876], [9.988, 8.543, 15.818], [1.537, 1.193, 15.892], [7.54, 8.87, 14.706], [6.106, 9.954, 14.77], [3.588, 7.629, 9.978]]}, "notes_on_the_results": {"known_limit": "Where our DFT code holds a lanthanide's 4f shell in the core, it uses pslibrary's PAW files with an added f projector. That projector was set by agreement with VASP, so a repeat in VASP isn't wholly independent. "}, "run_times": ["melt and quench of 2 cells with the learned potential PET-MAD, 64 runs (167 atoms): 2,354 to 7,652 s each on 4 vCPUs (AMD EPYC, Intel Xeon).", "r²SCAN relaxation in our DFT code, 128 runs (167 atoms): 115 to 1,089 s each on 16 vCPUs (AMD EPYC, Intel Xeon).", "HSE06 single point in our DFT code, 4 runs (167 atoms): 449 to 905 s each on 16 vCPUs (AMD EPYC, Intel Xeon)."]}